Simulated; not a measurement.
{"material": "In₀.₂₅Al₀.₇₅N/In₀.₀₆₂₅Al₀.₃₇₅Ga₀.₅₆₂₅N on GaN(0001)", "family": "junctions of wurtzite nitrides and oxides", "design": {"substrate": "GaN", "face": "0001", "first": "In0.25Al0.75N", "second": "In0.0625Al0.375Ga0.5625N"}, "junction": "In₀.₂₅Al₀.₇₅N/In₀.₀₆₂₅Al₀.₃₇₅Ga₀.₅₆₂₅N on GaN(0001)", "substrate": "GaN", "face": "0001", "method": "VASP. Each layer is strained to the substrate's lattice and relaxed in r²SCAN+rVV10. Its band edges are HSE06's, plus the shift that spin–orbit coupling gives the valence edge in r²SCAN. A superlattice of the two, relaxed in r²SCAN, lines them up. An alloy's conduction edge is the centre of its lowest unfolded valley.", "check_against_measurements": {"summary": "Against ten measured wurtzite junctions, all with GaN or ZnO as one side, changes in the barrier for holes were worse than predicting none. That comes from ScAlN on GaN, which missed a second-hand value (Jin et al., 2020, as quoted by Lonergan et al., 2026) by 0.79 eV. Our DFT code gives the same barrier within 0.01, and the cause is unchecked. Scandium was left out of these rules after that was seen. The other nine missed by 0.07 on average, where their measured barriers average only 0.11 and none is over 0.25, so they miss the bar too. Of four barriers for electrons, two came out at about half the measured value, and one at over twice it. Larger barriers are unchecked, and the gaps weren't scored.", "properties": {"barrier for electrons": {"bar": "missed, with only four measured junctions against the six needed, which were 0.18 eV off on barriers that average 0.33", "least_change_taken_as_resolved": "0.35 eV"}, "barrier for holes": {"bar": "missed, with an error in a change of 0.25 eV, or 0.09 without one junction with scandium, where predicting no change has 0.17 and the bar is half of that", "least_change_taken_as_resolved": "0.35 eV"}}, "failed": {"barrier for holes, counting one junction with scandium, which was then left out of the family": "an error in a change of 0.25 eV, against a bar of 0.09 and 0.17 for predicting no change"}}, "limits": "The atoms are at rest and the interfaces abrupt. Each layer is taken as coherent and uniform, whether or not it could be grown so. This method's gaps are mostly too small, by up to about 0.3 eV in cubic III–V compounds, 0.5 in cubic II–VI ones and 0.9 in ZnO, so it can close a narrow gap that is really open. On this polar face the layers' polarisation gives them fields. The barriers are the steps at the interfaces, without those. An alloy's small cell can split its top valence bands without any strain, which lifts its valence edge. The small cell also mixes the valleys, so the conduction edge can lie 0.3 eV above the cell's lowest level, and is then uncertain by about 0.1. The line-up is the mean over two cuts of the alloy's cell, of which the first is shown.", "definition": "A barrier is the step in energy that a carrier meets in passing from the first layer into the second, as the mean of the superlattice's two interfaces. For electrons it is the second layer's conduction edge less the first's, and for holes the first layer's valence edge less the second's.", "barriers_eV": {"HSE06": {"electrons": 0.123, "holes": -0.026}, "HSE06 with spin–orbit coupling": {"electrons": 0.123, "holes": -0.028}}, "alignment_as_calculated": "of type II, with electrons in the first layer and holes in the second, whose edges lie 3.54 eV apart, though its smaller barrier is near enough to zero for the method's error to change the type", "fields_along_0001_in_the_superlattices_layers_MV_per_cm": [-0.4, 0.5], "first_layer": {"material": "In0.25Al0.75N", "cell": "one special quasirandom structure of 32 atoms", "unstrained_a_by_Vegards_law_A": 3.212, "mean_strain_in_plane_percent": -0.93, "strain_along_growth_axis_percent": 0.93, "mean_tensile_stress_in_plane_GPa": -3.3, "mean_bond_lengths_A": {"Al–N": 1.905, "In–N": 2.1}, "band_gap_eV": {"HSE06": 3.567, "HSE06 with spin–orbit coupling": 3.569}, "HSE06_valleys_above_conduction_edge_eV": {"Γ": [0.0], "U": [1.8, 1.79, 1.79], "K": [2.21], "M": [2.65, 2.62, 2.6]}, "r2SCAN_splitting_of_top_two_valence_bands_by_strain_and_the_cells_low_symmetry_eV": 0.212, "structure_before_relaxing": {"cell_A": [[6.364, 0.0, 0.0], [-3.182, 5.511, 0.0], [0.0, 0.0, 10.37]], "symbols": ["In", "N", "Al", "N", "Al", "N", "Al", "N", "Al", "N", "In", "N", "Al", "N", "Al", "N", "Al", "N", "Al", "N", "In", "N", "Al", "N", "Al", "N", "Al", "N", "In", "N", "Al", "N"], "positions_A": [[0.0, 1.837, 1.296], [0.0, 1.837, 3.241], [1.591, 0.919, 3.889], [1.591, 0.919, 0.648], [0.0, 1.837, 6.481], [0.0, 1.837, 8.426], [1.591, 0.919, 9.074], [1.591, 0.919, 5.833], [-1.591, 4.593, 1.296], [-1.591, 4.593, 3.241], [0.0, 3.674, 3.889], [0.0, 3.674, 0.648], [-1.591, 4.593, 6.481], [-1.591, 4.593, 8.426], [0.0, 3.674, 9.074], [0.0, 3.674, 5.833], [3.182, 1.837, 1.296], [3.182, 1.837, 3.241], [4.773, 0.919, 3.889], [4.773, 0.919, 0.648], [3.182, 1.837, 6.481], [3.182, 1.837, 8.426], [4.773, 0.919, 9.074], [4.773, 0.919, 5.833], [1.591, 4.593, 1.296], [1.591, 4.593, 3.241], [3.182, 3.674, 3.889], [3.182, 3.674, 0.648], [1.591, 4.593, 6.481], [1.591, 4.593, 8.426], [3.182, 3.674, 9.074], [3.182, 3.674, 5.833]]}, "structure_after_relaxing": {"cell_A": [[6.364, 0.0, 0.0], [-3.182, 5.511, 0.0], [0.0, 0.0, 10.408]], "symbols": ["In", "N", "Al", "N", "Al", "N", "Al", "N", "Al", "N", "In", "N", "Al", "N", "Al", "N", "Al", "N", "Al", "N", "In", "N", "Al", "N", "Al", "N", "Al", "N", "In", "N", "Al", "N"], "positions_A": [[0.014, 1.835, 1.274], [0.015, 1.711, 3.361], [1.579, 0.891, 3.894], [1.717, 0.845, 0.571], [-0.004, 1.798, 6.531], [-0.014, 1.81, 8.501], [1.592, 0.897, 9.108], [1.482, 0.834, 5.826], [-1.594, 4.614, 1.245], [-1.696, 4.683, 3.125], [-0.018, 3.708, 3.943], [-0.018, 3.819, 0.591], [-1.616, 4.593, 6.532], [-1.632, 4.587, 8.469], [-0.03, 3.68, 9.098], [-0.114, 3.601, 6.071], [3.171, 1.817, 1.283], [3.17, 1.826, 3.239], [4.784, 0.911, 3.844], [4.645, 0.863, 0.628], [3.193, 1.857, 6.5], [3.18, 1.849, 8.637], [4.755, 0.915, 9.172], [4.905, 0.982, 5.718], [1.582, 4.607, 1.238], [1.694, 4.664, 3.147], [3.198, 3.702, 3.767], [3.186, 3.665, 0.696], [1.656, 4.598, 6.568], [1.603, 4.586, 8.69], [3.189, 3.671, 9.203], [3.339, 3.761, 5.649]]}}, "second_layer": {"material": "In0.0625Al0.375Ga0.5625N", "cell": "one special quasirandom structure of 32 atoms", "unstrained_a_by_Vegards_law_A": 3.174, "mean_strain_in_plane_percent": 0.25, "strain_along_growth_axis_percent": 0.04, "mean_tensile_stress_in_plane_GPa": 1.2, "mean_bond_lengths_A": {"Al–N": 1.903, "Ga–N": 1.952, "In–N": 2.093}, "band_gap_eV": {"HSE06": 3.665, "HSE06 with spin–orbit coupling": 3.664}, "HSE06_valleys_above_conduction_edge_eV": {"Γ": [0.0], "U": [1.84, 1.86, 1.84], "K": [2.49], "M": [2.62, 2.73, 2.62]}, "r2SCAN_splitting_of_top_two_valence_bands_by_strain_and_the_cells_low_symmetry_eV": 0.058, "structure_before_relaxing": {"cell_A": [[6.364, 0.0, 0.0], [-3.182, 5.511, 0.0], [0.0, 0.0, 10.254]], "symbols": ["Al", "N", "Ga", "N", "Ga", "N", "Al", "N", "Ga", "N", "Al", "N", "Ga", "N", "Ga", "N", "Al", "N", "Ga", "N", "Ga", "N", "Al", "N", "Ga", "N", "Al", "N", "Ga", "N", "In", "N"], "positions_A": [[0.0, 1.837, 1.282], [0.0, 1.837, 3.205], [1.591, 0.919, 3.845], [1.591, 0.919, 0.641], [0.0, 1.837, 6.409], [0.0, 1.837, 8.332], [1.591, 0.919, 8.973], [1.591, 0.919, 5.768], [-1.591, 4.593, 1.282], [-1.591, 4.593, 3.205], [0.0, 3.674, 3.845], [0.0, 3.674, 0.641], [-1.591, 4.593, 6.409], [-1.591, 4.593, 8.332], [0.0, 3.674, 8.973], [0.0, 3.674, 5.768], [3.182, 1.837, 1.282], [3.182, 1.837, 3.205], [4.773, 0.919, 3.845], [4.773, 0.919, 0.641], [3.182, 1.837, 6.409], [3.182, 1.837, 8.332], [4.773, 0.919, 8.973], [4.773, 0.919, 5.768], [1.591, 4.593, 1.282], [1.591, 4.593, 3.205], [3.182, 3.674, 3.845], [3.182, 3.674, 0.641], [1.591, 4.593, 6.409], [1.591, 4.593, 8.332], [3.182, 3.674, 8.973], [3.182, 3.674, 5.768]]}, "structure_after_relaxing": {"cell_A": [[6.364, 0.0, 0.0], [-3.182, 5.511, 0.0], [0.0, 0.0, 10.274]], "symbols": ["Al", "N", "Ga", "N", "Ga", "N", "Al", "N", "Ga", "N", "Al", "N", "Ga", "N", "Ga", "N", "Al", "N", "Ga", "N", "Ga", "N", "Al", "N", "Ga", "N", "Al", "N", "Ga", "N", "In", "N"], "positions_A": [[-0.0, 1.833, 1.249], [-0.0, 1.875, 3.152], [1.583, 0.929, 3.827], [1.596, 0.956, 0.64], [0.0, 1.836, 6.43], [-0.0, 1.796, 8.406], [1.604, 0.918, 8.987], [1.581, 0.928, 5.766], [-1.575, 4.607, 1.328], [-1.583, 4.557, 3.281], [-0.0, 3.658, 3.831], [-0.0, 3.643, 0.67], [-1.576, 4.596, 6.367], [-1.496, 4.692, 8.31], [-0.0, 3.686, 8.982], [0.0, 3.651, 5.724], [3.182, 1.819, 1.302], [3.182, 1.86, 3.194], [4.781, 0.929, 3.827], [4.768, 0.956, 0.64], [3.182, 1.819, 6.398], [3.182, 1.694, 8.345], [4.76, 0.918, 8.987], [4.783, 0.928, 5.766], [1.575, 4.607, 1.328], [1.583, 4.557, 3.281], [3.182, 3.662, 3.826], [3.182, 3.64, 0.839], [1.576, 4.596, 6.367], [1.496, 4.692, 8.31], [3.182, 3.679, 9.0], [3.182, 3.664, 5.743]]}}, "superlattice_before_relaxing": {"cell_A": [[6.364, 0.0, 0.0], [-3.182, 5.511, 0.0], [0.0, 0.0, 31.022]], "symbols": ["In", "N", "Al", "N", "Al", "N", "Al", "N", "Al", "N", "In", "N", "Al", "N", "Al", "N", "Al", "N", "Al", "N", "In", "N", "Al", "N", "Al", "N", "Al", "N", "In", "N", "Al", "N", "In", "N", "Al", "N", "Al", "N", "In", "N", "Al", "N", "Al", "N", "Al", "N", "Al", "N", "Al", "N", "Ga", "N", "Ga", "N", "Al", "N", "Ga", "N", "Al", "N", "Ga", "N", "Ga", "N", "Al", "N", "Ga", "N", "Ga", "N", "Al", "N", "Ga", "N", "Al", "N", "Ga", "N", "In", "N", "Al", "N", "Ga", "N", "Ga", "N", "Al", "N", "Al", "N", "Ga", "N", "Ga", "N", "Al", "N"], "positions_A": [[0.014, 1.835, 1.274], [0.015, 1.711, 3.361], [1.579, 0.891, 3.894], [1.717, 0.845, 0.571], [-0.004, 1.798, 6.531], [-0.014, 1.81, 8.501], [1.592, 0.897, 9.108], [1.482, 0.834, 5.826], [-1.594, 4.614, 1.245], [-1.696, 4.683, 3.125], [-0.018, 3.708, 3.943], [-0.018, 3.819, 0.591], [-1.616, 4.593, 6.532], [-1.632, 4.587, 8.469], [-0.03, 3.68, 9.098], [-0.114, 3.601, 6.071], [3.171, 1.817, 1.283], [3.17, 1.826, 3.239], [4.784, 0.911, 3.844], [4.645, 0.863, 0.628], [3.193, 1.857, 6.5], [3.18, 1.849, 8.637], [4.755, 0.915, 9.172], [4.905, 0.982, 5.718], [1.582, 4.607, 1.238], [1.694, 4.664, 3.147], [3.198, 3.702, 3.767], [3.186, 3.665, 0.696], [1.656, 4.598, 6.568], [1.603, 4.586, 8.69], [3.189, 3.671, 9.203], [3.339, 3.761, 5.649], [0.014, 1.835, 11.682], [0.015, 1.711, 13.769], [1.579, 0.891, 14.302], [1.717, 0.845, 10.98], [-1.594, 4.614, 11.653], [-1.696, 4.683, 13.533], [-0.018, 3.708, 14.351], [-0.018, 3.819, 10.999], [3.171, 1.817, 11.691], [3.17, 1.826, 13.647], [4.784, 0.911, 14.252], [4.645, 0.863, 11.036], [1.582, 4.607, 11.646], [1.694, 4.664, 13.555], [3.198, 3.702, 14.175], [3.186, 3.665, 11.104], [-0.0, 1.833, 16.862], [-0.0, 1.875, 18.764], [1.583, 0.929, 19.439], [1.596, 0.956, 16.252], [0.0, 1.836, 22.042], [0.0, 1.796, 24.018], [1.604, 0.918, 24.599], [1.581, 0.928, 21.378], [-1.575, 4.607, 16.94], [-1.583, 4.557, 18.893], [0.0, 3.658, 19.443], [0.0, 3.643, 16.282], [-1.576, 4.596, 21.979], [-1.496, 4.692, 23.922], [-0.0, 3.686, 24.594], [0.0, 3.651, 21.336], [3.182, 1.819, 16.914], [3.182, 1.86, 18.806], [4.781, 0.929, 19.439], [4.768, 0.956, 16.252], [3.182, 1.819, 22.011], [3.182, 1.694, 23.957], [4.76, 0.918, 24.599], [4.783, 0.928, 21.378], [1.575, 4.607, 16.94], [1.583, 4.557, 18.893], [3.182, 3.662, 19.438], [3.182, 3.64, 16.451], [1.576, 4.596, 21.979], [1.496, 4.692, 23.922], [3.182, 3.679, 24.612], [3.182, 3.664, 21.355], [-0.0, 1.833, 27.135], [-0.0, 1.875, 29.037], [1.583, 0.929, 29.713], [1.596, 0.956, 26.526], [-1.575, 4.607, 27.214], [-1.583, 4.557, 29.166], [0.0, 3.658, 29.716], [0.0, 3.643, 26.556], [3.182, 1.819, 27.188], [3.182, 1.86, 29.08], [4.781, 0.929, 29.713], [4.768, 0.956, 26.526], [1.575, 4.607, 27.214], [1.583, 4.557, 29.166], [3.182, 3.662, 29.712], [3.182, 3.64, 26.724]]}, "superlattice_after_relaxing": {"cell_A": [[6.364, 0.0, 0.0], [-3.182, 5.511, 0.0], [0.0, 0.0, 31.022]], "symbols": ["In", "N", "Al", "N", "Al", "N", "Al", "N", "Al", "N", "In", "N", "Al", "N", "Al", "N", "Al", "N", "Al", "N", "In", "N", "Al", "N", "Al", "N", "Al", "N", "In", "N", "Al", "N", "In", "N", "Al", "N", "Al", "N", "In", "N", "Al", "N", "Al", "N", "Al", "N", "Al", "N", "Al", "N", "Ga", "N", "Ga", "N", "Al", "N", "Ga", "N", "Al", "N", "Ga", "N", "Ga", "N", "Al", "N", "Ga", "N", "Ga", "N", "Al", "N", "Ga", "N", "Al", "N", "Ga", "N", "In", "N", "Al", "N", "Ga", "N", "Ga", "N", "Al", "N", "Al", "N", "Ga", "N", "Ga", "N", "Al", "N"], "positions_A": [[0.018, 1.848, 1.274], [0.025, 1.721, 3.368], [1.589, 0.896, 3.89], [1.739, 0.871, 0.619], [0.002, 1.8, 6.538], [-0.015, 1.809, 8.518], [1.588, 0.894, 9.132], [1.487, 0.834, 5.832], [-1.583, 4.619, 1.224], [-1.689, 4.686, 3.118], [-0.008, 3.719, 3.943], [0.013, 3.833, 0.599], [-1.61, 4.595, 6.546], [-1.631, 4.585, 8.489], [-0.033, 3.675, 9.125], [-0.109, 3.603, 6.078], [3.189, 1.843, 1.29], [3.186, 1.84, 3.248], [4.797, 0.92, 3.852], [4.65, 0.87, 0.638], [3.197, 1.857, 6.513], [3.176, 1.846, 8.656], [4.753, 0.914, 9.187], [4.91, 0.983, 5.731], [1.605, 4.615, 1.242], [1.712, 4.673, 3.153], [3.211, 3.711, 3.781], [3.191, 3.673, 0.642], [1.658, 4.599, 6.585], [1.599, 4.582, 8.712], [3.188, 3.668, 9.221], [3.344, 3.763, 5.667], [-0.001, 1.819, 11.728], [-0.01, 1.692, 13.832], [1.59, 0.901, 14.324], [1.706, 0.839, 11.012], [-1.609, 4.607, 11.69], [-1.726, 4.677, 13.585], [-0.01, 3.717, 14.329], [-0.028, 3.808, 11.038], [3.167, 1.814, 11.705], [3.166, 1.825, 13.656], [4.75, 0.898, 14.311], [4.638, 0.859, 11.05], [1.581, 4.605, 11.662], [1.701, 4.671, 13.569], [3.168, 3.682, 14.23], [3.181, 3.661, 11.121], [-0.01, 1.798, 16.862], [-0.008, 1.847, 18.757], [1.583, 0.921, 19.405], [1.595, 0.931, 16.24], [-0.004, 1.833, 22.013], [-0.0, 1.796, 23.999], [1.601, 0.921, 24.594], [1.582, 0.923, 21.352], [-1.628, 4.582, 16.908], [-1.614, 4.543, 18.863], [-0.007, 3.647, 19.389], [-0.009, 3.63, 16.434], [-1.573, 4.593, 21.964], [-1.492, 4.695, 23.912], [0.0, 3.684, 24.589], [-0.004, 3.65, 21.298], [3.174, 1.832, 16.838], [3.175, 1.879, 18.747], [4.766, 0.921, 19.406], [4.75, 0.93, 16.234], [3.177, 1.81, 22.003], [3.182, 1.692, 23.952], [4.764, 0.921, 24.593], [4.772, 0.923, 21.352], [1.611, 4.582, 16.908], [1.601, 4.544, 18.863], [3.176, 3.655, 19.449], [3.172, 3.626, 16.161], [1.565, 4.593, 21.964], [1.491, 4.695, 23.912], [3.182, 3.682, 24.591], [3.178, 3.658, 21.356], [0.003, 1.842, 27.16], [0.005, 1.89, 29.088], [1.62, 0.931, 29.711], [1.595, 0.966, 26.527], [-1.576, 4.611, 27.204], [-1.584, 4.564, 29.157], [0.008, 3.704, 29.731], [0.004, 3.646, 26.557], [3.187, 1.832, 27.175], [3.191, 1.883, 29.062], [4.758, 0.929, 29.721], [4.776, 0.966, 26.526], [1.584, 4.612, 27.204], [1.598, 4.566, 29.157], [3.189, 3.671, 29.728], [3.186, 3.648, 26.703]]}, "run_times": ["r²SCAN+rVV10 relaxation of a strained layer in VASP, 2 runs (32 atoms): 1,197 to 1,303 s each on 16 vCPUs (AMD EPYC, Intel Xeon).", "r²SCAN and HSE06 levels of a strained layer in VASP, 2 runs (32 atoms): 1,579 to 1,632 s each on 16 vCPUs (AMD EPYC).", "r²SCAN levels of a strained layer, without and with spin–orbit coupling, in VASP, 2 runs (32 atoms): 595 to 943 s each on 16 vCPUs (AMD EPYC).", "r²SCAN relaxation of the superlattice in VASP, 2 runs (96 atoms): 1,795 to 1,865 s each on 60 vCPUs (AMD EPYC, Intel Xeon)."]}